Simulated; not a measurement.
{"formula": "Ho", "space_group": "R-3m", "property": "electric field gradients and quadrupole couplings", "method": {"name": "r²SCAN", "program": "our DFT code", "known_error": "In our tests on 74 crystals, none a known magnet or with a U, 83 quadrupole couplings lay typically 10% from the measured ones, but small ones can be far off, and in four salts with nearly degenerate d orbitals Fe's Mössbauer splittings were mostly 1.6 to 3 times too large."}, "notes": ["The gradients are those of the magnetic state, whose order, uneven filling of the orbitals or slight distortion can give a site a gradient or an asymmetry that the structure's symmetry forbids.", "In our tests on five metals of lanthanides with 4f in the core, each relaxed in both codes, our DFT code's and VASP's gradients at atoms other than the lanthanide and Pt differed by up to a quarter, and small ones and their asymmetries by more.", "The remaining notes are on the crystal's structure and ground state.", "Ho is calculated as trivalent, with its 4f electrons held in the core, so their moment and levels are left out. Its PAW file is pslibrary's, regenerated with an added f projector that was set by agreement with VASP.", "r²SCAN can give a metal moments that are too large, or that the real one lacks, and can choose the wrong order."], "structure": {"cell": {"a": 3.566, "c": 25.643}, "sites": [["Ho", "3a", 0, 0, 0], ["Ho", "6c", 0, 0, 0.2223]], "relaxed_in": "r²SCAN", "starting_structure": "a calculated one from the Materials Project"}, "values": {"sites": null}, "ground_state": {"method": "r²SCAN", "program": "our DFT code", "energy_above_hull_meV_per_atom": 0, "magnetic_order_without_4f_moments": "antiferromagnetic"}, "notes_on_the_results": {"notes": ["The gradients are for atoms at rest. Vzz is the tensor's principal value of largest size, in 10²¹ V/m², and η its asymmetry. A site's number counts its element's sites in the structure's order.", "At Ho1, Vzz = +5.32 along c and η = 0.", "At Ho2, Vzz = +2.89 along c and η = 0.", "Nothing at Ho counts as a value, since the 4f electrons are frozen as a round shell, which leaves out their own gradient."]}, "run_times": {"this_property": ["Our DFT code, r²SCAN single point with electric field gradients, 2 runs (3 atoms, spin-polarised): 51 s (5,488 k-points) and 1.9 min (12,250 k-points) on 16 vCPUs (AMD EPYC)."]}}